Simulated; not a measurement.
{"formula": "BaNiSi3", "space_group": "I4mm", "property": "plasma frequency and Fermi velocity", "method": {"name": "r²SCAN", "program": "The DFT code and BoltzTraP2 26.3.1", "known_error": "In our tests on 28 metals, its plasma frequencies missed the measured ones by 13% in the median and were mostly too high, most of all in the magnets Fe and FeSn, at 1.7 and 2.6 times the measured."}, "notes": ["BoltzTraP2 interpolated the bands from 525 irreducible k-points. The sums over the Fermi surface are at 300 K, without spin–orbit coupling. The plasma frequency is Drude's, unscreened. All electrons are taken to have one mean free path λ, which isn't calculated. Correlations that make electrons heavier are left out."], "structure": {"cell": {"a": 4.283, "c": 10.087}, "sites": [["Ba", "2a", 0, 0, 0], ["Ni", "2a", 0, 0, 0.349], ["Si", "2a", 0, 0, 0.6065], ["Si", "4b", 0, 0.5, 0.2505]], "relaxed_in": "r²SCAN", "starting_structure": "a calculated one from the Alexandria database"}, "values": {"plasma_frequency_eV": 4.48, "rms_fermi_velocity_1e5_m_per_s": 6.23, "resistivity_times_mean_free_path_1e-16_ohm_m2": 16.0, "lowest_plasma_frequency_eV": 3.28, "highest_plasma_frequency_eV": 4.98, "resistivity_times_mean_free_path_along_best_axis_1e-16_ohm_m2": 13.3, "resistivity_times_mean_free_path_along_worst_axis_1e-16_ohm_m2": 26.2}, "ground_state": {"method": "r²SCAN", "program": "dft", "energy_above_hull_meV_per_atom": 107, "magnetic_order": "none"}, "notes_on_the_results": {"notes": ["The plasma frequency is 4.98 eV in the ab plane and 3.28 along c, with a root mean square of 4.48. On their own k-mesh, these sums have 0.37 states per eV and atom at the Fermi level.", "The resistivity times λ is 13.3 × 10⁻¹⁶ Ω m² in the ab plane and 26.2 along c, with a harmonic mean of 16.0."]}, "run_times": {"this_property": ["r²SCAN single point with band energies, 4 runs (5 atoms, 512 k-points): from 17 s (bands at 89 k-points) to 31 s (bands at 320 k-points) on 4 vCPUs (Intel Xeon), summing to 1.7 min.", "r²SCAN single point with band energies (5 atoms, 512 k-points, bands at 525 k-points): 4 s on 16 vCPUs (AMD EPYC).", "BoltzTraP2, band interpolation and Boltzmann transport, 3 runs (5 atoms, 3 bands): from 8 s (180 irreducible k-points) to 9 s (89 irreducible k-points) on 4 vCPUs (AMD EPYC), summing to 25 s.", "Together these used 9.5 vCPU-minutes."]}}